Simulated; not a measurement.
{"formula": "La3Ir3O11", "space_group": "Pn-3", "property": "a calculation that gave no result", "of": {"calculation": "the phonons' Boltzmann equation", "settings": {"functional": "r2SCAN", "temperature": 300, "grain": 100}}, "method": {"name": "the phonons' Boltzmann equation, for the crystal as relaxed in r²SCAN", "program": "dft"}, "notes": ["The remaining notes are on the crystal's structure and ground state.", "Without a U, r²SCAN can turn an insulating oxide or halide with moments into a metal.", "The magnetic orders were compared without spin–orbit coupling, which is strong on Ir, and can change which is lowest.", "r²SCAN can give a metal moments that are too large, or that the real one lacks, and can choose the wrong order."], "caution": "The crystal's structure or ground state is in some doubt; see the notes after the results.", "structure": {"origin_choice": 2, "cell": {"a": 9.501}, "sites": [["La", "4b", 0, 0, 0], ["La", "8e", 0.3863, 0.3863, 0.3863], ["Ir", "12g", 0.0926, 0.75, 0.25], ["O", "8e", 0.1444, 0.1444, 0.1444], ["O", "12f", 0.614, 0.25, 0.25], ["O", "24h", 0.042, 0.0852, 0.747]], "relaxed_in": "r²SCAN", "starting_structure": "a measured one from the Crystallography Open Database"}, "ground_state": {"method": "r²SCAN", "program": "dft", "energy_above_hull_meV_per_atom": 0, "magnetic_order": "ferrimagnetic", "kind_of_order_is_decided_in_this_method": false}, "notes_on_the_results": {"notes": ["The conductivity isn't settled, since in 2 of the first 2 pairs of displaced supercells the electrons settled with other magnetic moments than the crystal's at rest. The supercells have other k-points and another smearing than the ground state, which can change a metal's moments too.", "The remaining notes are on the crystal's structure and ground state.", "The magnetic order is undecided, since the lowest states are too close to rank with confidence.", "Spin–orbit coupling takes the ground state's largest spin moment from 0.44 to 0.14 μB."]}, "run_times": {"this_calculation": ["Drawing of randomly displaced supercells: 4 s on 4 vCPUs (AMD EPYC).", "r²SCAN single point, 4 runs (spin-polarised): from 7.4 min (204 atoms, 12 k-points) to 67 min (340 atoms, 2×2×2 k-mesh) on 32 vCPUs, summing to 1.8 h.", "Together these used 58 vCPU-hours."]}}